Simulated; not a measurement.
{"formula": "Hf3Si2", "space_group": "P4/mbm", "property": "dilute substitutional solute", "of": {"solute": "C", "on_the_site_of": "Si"}, "method": {"name": "r²SCAN supercell, relaxed in a fixed cell and corrected for its strain", "program": "dft", "known_error": "In pure non-magnetic metals, plain r²SCAN missed 22 measured heats of solution by 0.13 eV on average and up to 0.5, 32 changes of volume by 0.6 Å³ and up to 3.8, with transition metals' the worst, and 18 bindings with a vacancy by 0.07 eV and up to 0.2, and all three heats at saturation were 0.3 to 0.7 eV too high; no compound was checked."}, "notes": ["One atom of C took the place of one of Si in a supercell of 60 atoms that repeats every 9.9 Å, and the atoms were relaxed in the fixed cell.", "The values leave out spin–orbit coupling."], "structure": {"cell": {"a": 7.001, "c": 3.658}, "sites": [["Hf", "2a", 0, 0, 0], ["Hf", "4h", 0.1732, 0.6732, 0.5], ["Si", "4g", 0.3764, 0.8764, 0]], "relaxed_in": "r²SCAN", "starting_structure": "a calculated one from the Materials Project"}, "values": {"replaces": "Si", "heat_of_solution_from_its_element_eV": 1.08, "chemical_potential_of_the_replaced_atom_for_that_heat_from_its_element_eV": -1.33, "heat_of_solution_at_saturation_eV": 2.75, "change_of_volume_Å3_per_solute_atom": -9.6}, "ground_state": {"method": "r²SCAN", "program": "dft", "energy_above_hull_meV_per_atom": 0, "magnetic_order": "none"}, "notes_on_the_results": {"notes": ["Its heat of solution on Si is 1.08 eV, counted from graphite (space group P6_3/mmc). That is for the growth of the host that favours the solute most, with a chemical potential, counted from the element at 0 K, of −1.33 eV for Si, in equilibrium with solid Hf₂Si from the Materials Project. At saturation the heat on Si is 2.75 eV, with chemical potentials, counted from the elements at 0 K, of −1.66 eV for C and −1.33 eV for Si, in equilibrium with solid Hf₂Si from the Materials Project and solid Hf₆C₅ from Alexandria. That heat depends on how stable solid Hf₆C₅ really is, for which only a predicted structure was used. The higher the heat at saturation, the less dissolves there. The other elements' sites weren't calculated, and may be cheaper.", "Relaxing moves the nearest atoms: 1 Si by 0.01 Å outwards; 8 Hf by 0.10 Å inwards on average. The C ends 0.28 Å off the site, and as nearest neighbours has 8 Hf at 2.38 to 2.82 Å and 1 Si at 2.74 Å. By the cell's stress and the host's bulk modulus, each atom of C would shrink the crystal by 9.6 Å³, or 54% of a mean atom's volume. For the fixed cell's strain, 0.03 eV has been taken off its energy there. This state has no moments, and no run started with one on the solute.", "No site between the atoms was calculated, and C usually prefers one in a metal. The cell was relaxed again after the C had been pushed 0.3 Å off its place, so that no symmetry could hold it. That gained no more than 0.02 eV. A lower form may still have been missed. Zero-point motion and the entropy of vibrations are left out."]}, "run_times": {"this_property": ["Choice of a supercell: 2 s on 16 vCPUs (AMD EPYC).", "r²SCAN single point (10 atoms, 768 k-points): 33 s on 4 vCPUs (AMD EPYC).", "r²SCAN single point, 2 runs (10 atoms, 768 k-points): 25 to 26 s each on 4 vCPUs (AMD EPYC).", "r²SCAN single point (60 atoms, 128 k-points): 3.0 min on 16 vCPUs (AMD EPYC).", "r²SCAN relaxation in a fixed cell, 3 runs (60 atoms, 3×3×3 k-mesh): from 59 s (4 steps) to 3.0 min (6 steps) on 16 vCPUs (AMD EPYC), summing to 5.3 min.", "Together these used 2.3 vCPU-hours.", "Its runs, timed or not, include those on the perfect crystal, but not any shared ones behind its elements' energies and its competing phases."]}}